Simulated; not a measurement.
{"formula": "Sr(OH)2·H2O", "space_group": "Pmc2_1", "property": "orbital make-up of the electronic states", "method": {"name": "r²SCAN+rVV10, with Löwdin's projections of the states", "program": "our DFT code", "known_error": "In our tests on 61 crystals, our DFT code and VASP agreed within 0.05 eV on a centre and 1 point on a share nine times in ten, but another choice of orbitals often changes a share by 10 to 60% of itself, and typically moves a centre by 0.1 eV, or by 0.3 for an early metal's d and 0.7 for a metal's p."}, "notes": ["Our DFT code projects the states on free atoms' orbitals, made orthogonal by Löwdin's method, and our own script averages over energy, so counts and shares are approximate.", "A shell's centre is the mean energy of the middle 80% of its filled states, over all its element's atoms, and its marks are the means around their 10% and 90% points. Its count includes its share of the bonds, so a formally empty shell has one too.", "What a shell has below the lowest energy that is counted, as in the 2s bands of N, O and F, is left out, so its count can be short.", "Energies are from the valence-band top, and states are counted down to −12 eV. A shell may have gaps between its marks, so its centre is a mean and needn't be a level. Weight in a distant band can pull a mark far out, and the centre too.", "The shares of the highest filled and the lowest empty state are means over any states that are degenerate with them. Those within 0.3 eV can differ, since a flatter band nearby can outweigh that state.", "The empty d shell of Sr is projected on for the shares, and not for the counts.", "The d shell of Sr is wide enough to take in part of the neighbours' states, so its weight in the filled states can be too high.", "The remaining notes are on the crystal's structure and ground state.", "The gap in r²SCAN+rVV10 is typically 20 to 30% too narrow, by our tests."], "caution": "Some of these results are doubtful; see the notes after them.", "structure": {"cell": {"a": 3.646, "b": 6.117, "c": 6.578}, "sites": [["Sr", "2a", 0, 0.1317, 0], ["O", "2a", 0, 0.2837, 0.3767], ["O", "2b", 0.5, 0.0632, 0.7162], ["O", "2b", 0.5, 0.4425, 0.011], ["H", "2b", 0.5, 0.2029, 0.648], ["H", "2b", 0.5, 0.4696, 0.1556], ["H", "4c", 0.2091, 0.3766, 0.4245]], "relaxed_in": "r²SCAN+rVV10", "starting_structure": "a calculated one from the Materials Project"}, "values": {"filled_shells": {"O 2p": {"electrons_per_atom": 5.1, "centre_eV": -2.07, "lower_mark_eV": -5.6, "upper_mark_eV": -0.4}, "H 1s": {"electrons_per_atom": 0.3, "centre_eV": -5.35, "lower_mark_eV": -7.1, "upper_mark_eV": -3.6}}, "shares_within_0.3_eV_of_the_valence_band_top_percent": {"O 2p": 94, "Sr 4d": 3, "the rest": 3}, "shares_within_0.3_eV_of_the_conduction_band_bottom_percent": {"H 1s": 22, "O 2p": 8, "Sr 4d": 6, "the rest": 64}, "shares_of_the_highest_filled_state_percent": {"O 2p": 97, "Sr 4d": 1, "the rest": 3}, "shares_of_the_lowest_empty_state_percent": {"H 1s": 21, "O 2p": 6, "Sr 4d": 5, "the rest": 67}}, "ground_state": {"method": "r²SCAN+rVV10", "program": "our DFT code", "energy_above_hull_meV_per_atom": 0, "magnetic_order": "none"}, "notes_on_the_results": {"notes": ["The rest of the states lies in shells that aren't named, such as most elements' outer s, or in no orbital, as between the atoms. At the conduction-band bottom it is so large that the named shells are a poor description. Most metals' empty p shells aren't projected on, so their neighbours' counts and shares take in part of that weight.", "The remaining notes are on the crystal's structure and ground state.", "The crystal's relaxation began in space group P2_1 with 16 atoms in the primitive cell, and ended within 0.03 Å of the higher symmetry of space group Pmc2_1.", "Learned potentials relaxed some other structures of this formula and put them higher, and DFT didn't calculate them, so one may still be lower."]}, "run_times": {"this_property": ["Our DFT code, r²SCAN+rVV10 single point with density of states, 2 runs (16 atoms, 112 k-points, 1,215-point k-mesh for the density of states): 51 to 56 s each on 16 vCPUs (Intel Xeon).", "Of these, the runs added for the analysis of the shells (methods run: r²SCAN+rVV10) used 15 vCPU-minutes.", "Of these, the runs added for the analysis of the band edges (methods run: r²SCAN+rVV10) used 14 vCPU-minutes.", "A calculation may also rest on runs that weren't added for it."]}}